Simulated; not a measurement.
{"formula": "HfIrAl", "space_group": "P-62m", "property": "electric field gradients and quadrupole couplings", "method": {"name": "r²SCAN", "program": "dft", "known_error": "These runs use's own PAW data, which differ from the ground state's."}, "notes": ["The gradients are for atoms at rest. Vzz is the tensor's principal value of largest size. A coupling is the size of eQVzz/h, for the isotope's tabulated quadrupole moment Q (Stone, IAEA, INDC(NDS)-0833, 2021). A site's number counts its element's sites in the structure's order.", "Spin–orbit coupling is left out, which can move the gradients at and beside Hf and Ir. In our tests it moved some heavy elements' by next to nothing, and Bi's in Bi₂Se₃ by over half."], "caution": "Some of these results are doubtful; see the notes after them.", "structure": {"cell": {"a": 7.129, "c": 3.478}, "sites": [["Hf", "3f", 0.4023, 0, 0], ["Ir", "1a", 0, 0, 0], ["Ir", "2d", "1/3", "2/3", 0.5], ["Al", "3g", 0.7406, 0, 0.5]], "relaxed_in": "r²SCAN", "starting_structure": "a calculated one from the Open Quantum Materials Database"}, "values": {"sites": {"Hf": {"Vzz_1e21_V_per_m2": 11.0, "asymmetry": 0.13, "isotope": "177Hf", "quadrupole_coupling_size_MHz": 899, "highest_NQR_line_MHz": 192}, "Ir1": {"Vzz_1e21_V_per_m2": 30.9, "asymmetry": 0.0, "Vzz_axis": "along c", "isotope": "191Ir", "quadrupole_coupling_size_MHz": 609, "highest_NQR_line_MHz": 305}, "Ir2": {"Vzz_1e21_V_per_m2": 42.4, "asymmetry": 0.0, "Vzz_axis": "along c", "isotope": "191Ir", "quadrupole_coupling_size_MHz": 837, "highest_NQR_line_MHz": 419}, "Al": {"Vzz_1e21_V_per_m2": 0.91, "asymmetry": 0.65, "isotope": "27Al", "quadrupole_coupling_size_MHz": 3.22, "highest_NQR_line_MHz": 0.903}}}, "ground_state": {"method": "r²SCAN", "program": "dft", "energy_above_hull_meV_per_atom": 19, "magnetic_order": "none"}, "notes_on_the_results": {"notes": ["By Löwdin's projections in the DFT code, Ir1's d orbitals hold 8.17 electrons, and dxy + dx²−y² − (dxz + dyz)/2 − dz² is −0.06, with z along the axis of Vzz; Ir2's d orbitals hold 8.02 electrons, and dxy + dx²−y² − (dxz + dyz)/2 − dz² is +0.01, with z along the axis of Vzz. These counts move charge from anions to cations, so they compare only between sites with like neighbours, and to about 0.03 electron. A positive imbalance makes Vzz more positive, but uneven p orbitals, which aren't counted, often outweigh it.", "The gradient at Ir1 and Ir2 is less sure than the known error says.", "At Hf and Al, a coarser mesh of k-points may change the gradient by up to a quarter, or by 0.04 × 10²¹ V/m² where it is small.", "The remaining notes are on the crystal's structure and ground state.", "The crystal lies 19 meV per atom above another structure of this formula, one from OQMD in space group Pnma."]}, "run_times": {"this_property": ["r²SCAN single point with electric field gradients (9 atoms, 3,456 k-points): 77 s on 4 vCPUs (Intel Xeon).", "r²SCAN single point with electric field gradients on a coarser k-mesh as a check (9 atoms, 1,458 k-points): 2.0 min on 4 vCPUs (Intel Xeon).", "r²SCAN single point (9 atoms, 686 k-points): 28 s on 4 vCPUs (Intel Xeon).", "Together these used 15 vCPU-minutes."]}}